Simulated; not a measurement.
{"formula": "Sr2ZnWO6", "space_group": "Fm-3m", "property": "Seebeck coefficient against doping and temperature", "of": {"carriers": "electrons"}, "method": {"name": "Boltzmann equation at a constant relaxation time, on r²SCAN's bands with spin–orbit coupling", "program": "The DFT code and BoltzTraP2 26.3.1", "known_error": "In our only tests with gaps over 1 eV in r²SCAN, on three oxides and TiCoSb, whose gaps reach 2.2 eV, it fell short of all 14 measured coefficients, typically by a third."}, "notes": ["BoltzTraP2 interpolated the bands from 98 k-points that symmetry leaves distinct, and misses further points near the edges by about 1 meV.", "Each mass is that of one parabolic band with as many electrons and the same conductivity or Seebeck coefficient.", "While one sign of carrier conducts, the coefficient depends on how the relaxation time changes with energy, and not on its length. The second set of values has scattering in proportion to the density of states, which in doped crystals missed measurements by more, nearly always falling short, and sometimes had the wrong sign.", "Doping only moves the Fermi level in the static crystal's bands, which is crude at 10²¹ per cm³. Phonon drag and polarons are left out, and whether the crystal can be so doped or so heated isn't calculated.", "The remaining notes are on the crystal's structure and ground state.", "A real form can lie above another if it is made at high pressure or temperature. DFT can also misrank two forms, as r²SCAN puts rutile above anatase, and hcp Co above bcc.", "In a wide-gap oxide of Ti, V, Nb, Ta, Mo or W, the gap in r²SCAN is typically 0 to 15% below the measured edge of absorption, by our tests.", "With spin–orbit coupling a gap in r²SCAN is usually too narrow, so it needn't be nearer the real one than the gap without."], "caution": "Some of these results are doubtful; see the notes after them.", "structure": {"cell": {"a": 7.944}, "sites": [["Sr", "8c", 0.25, 0.25, 0.25], ["Zn", "4a", 0, 0, 0], ["W", "4b", 0.5, 0.5, 0.5], ["O", "24e", 0.2594, 0, 0]], "relaxed_in": "r²SCAN", "starting_structure": "a calculated one from the Materials Project"}, "values": {"net_doping_per_cm3": [1e+18, 1e+19, 1e+20, 1e+21], "seebeck_coefficient_microvolt_per_K": {"300 K": [-728, -530, -334, -155], "600 K": [-805, -607, -409, -214], "900 K": [-837, -638, -440, -242]}, "seebeck_coefficient_with_scattering_by_density_of_states_microvolt_per_K": {"300 K": [-654, -456, -262, -98], "600 K": [-754, -556, -359, -171], "900 K": [-806, -608, -410, -216]}, "conductivity_over_relaxation_time_1e18_per_ohm_m_s": {"300 K": [0.013, 0.13, 1.3, 11], "600 K": [0.0096, 0.096, 0.96, 9.0], "900 K": [0.0075, 0.075, 0.75, 7.1]}, "fermi_level_above_the_conduction_band_bottom_eV": {"300 K": [-0.15, -0.09, -0.03, 0.04], "600 K": [-0.37, -0.25, -0.13, 0.0], "900 K": [-0.61, -0.43, -0.25, -0.06]}, "conductivity_mass_in_electron_masses": {"300 K": [2.2, 2.2, 2.2, 2.5], "600 K": [2.9, 2.9, 2.9, 3.1], "900 K": [3.7, 3.8, 3.8, 4.0]}, "seebeck_mass_in_electron_masses": {"300 K": [6.1, 6.1, 6.2, 6.4], "600 K": [5.6, 5.6, 5.6, 5.4], "900 K": [4.8, 4.8, 4.7, 4.6]}, "highest_power_factor_over_relaxation_time_1e10_W_per_m_K2_s": {"300 K": 27, "600 K": 41, "900 K": 41}, "doping_at_that_power_factor_per_cm3": {"300 K": 1e+21, "600 K": 1e+21, "900 K": 1e+21}, "seebeck_coefficient_at_that_power_factor_microvolt_per_K": {"300 K": -155, "600 K": -214, "900 K": -242}, "gap_of_these_bands_eV": 3.17}, "ground_state": {"method": "r²SCAN", "program": "dft", "energy_above_hull_meV_per_atom": 12, "magnetic_order": "none"}, "notes_on_the_results": {"notes": ["The bands have a gap of 3.17 eV, against a gap of 3.28 eV without spin–orbit coupling.", "Within 0.3 eV of their bottom, the conduction bands have minima at X (3 valleys) and at Γ (one valley, 0.06 eV higher). Valleys with a barrier of under 15 meV between them count as one.", "The highest power factor is sought among the dopings of 10¹⁷ to 10²¹ per cm³ that give the coefficient the carriers' own sign, and leave the Fermi level within 0.5 eV of the gap. At 300, 600 and 900 K it is still rising at one of those limits.", "The remaining notes are on the crystal's structure and ground state.", "The crystal lies 12 meV per atom above another structure of this formula, a measured one (COD 1563083) in space group P2_1/c."]}, "run_times": {"this_property": ["r²SCAN+SOC single point with band energies, 2 runs (10 atoms, 4×4×4 k-mesh): 13 s (bands at 20 k-points) and 13 s (bands at 22 k-points) on 4 vCPUs (AMD EPYC).", "r²SCAN+SOC single point with band energies (10 atoms, 4×4×4 k-mesh, bands at 96 k-points): 14 s on 16 vCPUs (AMD EPYC).", "BoltzTraP2, band interpolation and Boltzmann transport (10 atoms, 9 bands, 98 irreducible k-points): 8 s on 4 vCPUs (AMD EPYC).", "BoltzTraP2, band interpolation and search for valleys (10 atoms, 9 bands, 98 irreducible k-points): 4 s on 4 vCPUs (AMD EPYC).", "Together these used 6.3 vCPU-minutes."]}}